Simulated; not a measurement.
{"material": "amorphous SiO₂/largely crystalline HfO₂ with an oxide layer of Ba, at 10.9×10¹⁴ cations/cm²", "family": "thinner and thicker dipole layers between amorphous silica and largely crystalline hafnia", "design": {"dopant": "Ba", "codopant": null, "share": 50, "cations": 12}, "added_cations_1e14_per_cm2": {"Ba": 10.88}, "method": "Learned potentials made this structure. NEP89 quenched the two films, and PET-MAD relaxed them, and then, with every mass set to 25 u, melted the middle of the stack at 5000 K, held it at 3200 K for 4.5 ps, cooled it to 1400 K in 9 ps and then to 100 K, and relaxed it. r²SCAN at 500 eV (PAW, Γ point, dipole correction) then relaxed it for up to 12 steps, towards 0.12 eV/Å. Atoms tagged 0 stayed where the potentials put them, and those tagged 2 moved as one body. The undoped stacks' and crystalline oxides' values were calculated beforehand in the DFT code, with the same PAW files. A threshold shift is the vacuum step of a blank, which is the same stack with a layer of HfO₂, less this stack's. The blank's layer has as many cations as this one. What HSE06 adds to the blank is taken from a blank with eight. No cell was tested for whether bonds still join the silica to the hafnia.", "check_against_measurements": "At this dose the method failed its check. With La, Al and Y, mean shifts from the blank were 0.37 V off, where predicting no shift gives 0.29, though the three came out in the measured order. From the stack with no layer, which wasn't the check's zero, they were 0.20 V off. The measured values were interpolated or scaled from other doses, and the other elements and quantities are unchecked at this one. No measured shift was compared for Ba.", "limits": "There is no silicon channel, gate metal or fixed charge, and the layer was put at the interface by hand. The potentials have no explicit long-range electrostatics. PET-MAD's energies favour large dipoles more than r²SCAN's do, so it probably exaggerates differences between layers. The slab's free faces can set its gap. The melt's height is fixed by an assumed volume for each oxide, which the added thickness mostly repeats.", "note": "This is one small glass. Its step scatters from glass to glass by 0.6 to 1.2 V, depending on the layer, so only the mean of many is a prediction. A state's shares are as the DFT code divides it among the atoms, and another division would give other shares.", "zero_of_the_shifts": "The blank only adds HfO₂ to HfO₂, which should shift nothing, yet its vacuum step lies 0.41 ± 0.05 V from that of the stack with no layer, for an unknown cause. So the zero of these shifts is unsure by about that much, and those from the blank were mostly more negative than the measured ones.", "threshold_shift_of_all_cells_V": {"mean": -1.905, "standard_error": 0.092, "cells": 128, "mean_from_the_stack_with_no_layer": -1.495}, "r2SCAN": {"vacuum_step_hafnia_less_silica_eV": 1.154, "slab_gap_eV": 3.016, "highest_filled_state_shares": {"O": 0.96, "Si": 0.0, "Hf": 0.04, "Ba": 0.0}, "lowest_empty_state_shares": {"O": 0.45, "Si": 0.04, "Hf": 0.02, "Ba": 0.49}, "threshold_shift_V": -3.178, "largest_force_left_eV_per_angstrom": 0.083, "dopants": {"Ba": {"effective_coordination_number": 5.57, "oxygen_bond_angstrom": 2.708, "share_of_its_oxygens_on_Si": 0.56, "share_of_its_oxygens_on_Hf": 0.47}}, "Si_O_Si_bridges": 41, "oxygens_on_one_Si": 14, "O_O_bonds": 0}, "structure_from_the_learned_potentials": {"cell_angstrom": [10.5, 10.5, 31.0], "elements": "O Si Si Si O O O Si O O O O O O O Si O O Si Si O O Si O O Si O O Si O Si O Si O Si O O O Si O O O O O Si Si O O O Si O O O O Si O O Si O O O O O Si O Si O Si Si Si O O O O O Hf O Hf O O Hf Hf Hf Hf Hf O O O Hf O O O O Hf O Hf O O O O O O O O O O O O O Hf O Hf Hf O Hf Hf O O O O Hf Hf O O O Hf O O Hf O Hf Hf Hf O O O Hf O O O O Hf O O Ba O Ba O O Ba O O Ba O O Ba Ba O Ba O Ba Ba Ba O Ba O Ba O", "tags": "111010100110101011000100100011101000011111101111011010101000010100111010111121111111212121222221221212221222122122211111211122211122221122122121111111111111111111111111", "positions_angstrom": [[1.584, 5.063, 12.052], [7.243, 6.985, 12.458], [6.815, 5.437, 14.942], [6.634, 8.382, 7.313], [2.982, 2.63, 11.085], [3.826, 2.789, 8.628], [8.602, 7.866, 12.308], [9.465, 2.589, 8.081], [0.504, 2.255, 7.617], [9.13, 2.207, 9.647], [1.777, 5.912, 9.383], [0.215, 10.23, 7.574], [9.64, 9.607, 14.043], [9.564, 5.928, 5.893], [4.32, 1.273, 12.936], [0.152, 10.073, 5.939], [9.596, 3.048, 12.325], [7.694, 4.073, 10.791], [8.408, 1.641, 5.644], [4.251, 2.934, 7.088], [5.741, 6.997, 7.315], [6.424, 9.554, 15.456], [5.97, 5.375, 7.236], [7.142, 5.053, 6.172], [6.639, 6.436, 11.01], [5.689, 0.572, 5.906], [8.088, 7.968, 6.77], [10.138, 7.206, 8.204], [1.416, 9.709, 10.727], [1.543, 8.625, 9.462], [6.465, 4.959, 10.296], [8.391, 1.663, 7.279], [4.281, 2.997, 10.207], [6.766, 9.087, 8.755], [2.854, 0.858, 5.952], [1.548, 0.157, 5.279], [4.211, 0.313, 5.236], [1.266, 0.602, 9.802], [0.77, 7.218, 9.332], [7.891, 4.53, 15.677], [4.937, 4.446, 10.631], [3.185, 3.445, 18.107], [3.529, 2.833, 15.572], [4.683, 4.481, 6.789], [0.868, 5.353, 10.7], [5.773, 8.23, 14.812], [6.1, 7.87, 13.188], [0.039, 9.476, 11.582], [3.076, 2.492, 6.026], [5.754, 1.104, 12.087], [4.186, 8.152, 14.824], [6.43, 4.784, 8.671], [0.038, 6.817, 10.733], [9.149, 4.119, 7.684], [9.175, 3.394, 10.861], [2.651, 0.53, 7.562], [7.463, 5.688, 13.42], [9.586, 7.378, 6.67], [9.504, 0.503, 5.245], [8.792, 3.213, 5.245], [6.974, 1.133, 5.055], [5.419, 1.888, 10.584], [6.045, 9.573, 6.4], [3.067, 2.38, 12.725], [5.433, 1.809, 6.942], [8.686, 4.574, 6.19], [2.715, 9.533, 11.601], [10.029, 8.533, 12.912], [3.734, 4.244, 14.819], [1.196, 0.878, 8.196], [6.979, 1.653, 12.926], [10.424, 8.464, 5.773], [8.691, 5.083, 21.628], [2.64, 5.374, 15.04], [3.106, 3.803, 20.725], [8.453, 8.871, 20.319], [10.191, 1.334, 24.13], [2.928, 5.506, 21.824], [5.128, 5.397, 21.574], [3.116, 6.456, 20.133], [10.041, 1.388, 18.068], [9.98, 3.342, 21.589], [2.572, 1.789, 20.753], [6.306, 1.395, 21.514], [6.691, 5.113, 25.518], [1.562, 7.259, 22.307], [4.942, 9.065, 25.883], [5.024, 0.163, 22.34], [4.942, 7.697, 24.412], [6.975, 7.887, 19.502], [3.186, 3.863, 23.932], [6.691, 6.581, 24.124], [10.194, 3.863, 23.935], [10.19, 5.112, 25.521], [3.189, 1.334, 24.127], [4.844, 3.563, 19.21], [4.938, 3.816, 25.883], [1.443, 9.062, 25.884], [8.633, 7.912, 22.132], [10.19, 6.582, 24.128], [4.762, 7.66, 22.234], [1.443, 3.815, 25.895], [1.44, 1.005, 25.945], [8.441, 1.008, 25.944], [2.187, 10.357, 21.187], [8.437, 6.26, 25.942], [6.698, 3.861, 23.935], [4.942, 1.006, 25.937], [5.525, 5.469, 18.923], [4.941, 2.447, 24.411], [6.698, 9.11, 23.929], [2.383, 1.941, 17.054], [1.44, 7.697, 24.41], [1.44, 6.258, 25.942], [8.441, 7.699, 24.41], [10.19, 6.649, 21.726], [4.267, 8.85, 19.899], [1.633, 1.447, 19.051], [8.478, 1.224, 16.879], [8.216, 2.486, 22.288], [10.191, 10.359, 25.515], [3.756, 9.358, 21.872], [0.493, 2.976, 16.983], [5.329, 4.74, 14.93], [3.192, 6.583, 24.128], [6.693, 10.362, 25.514], [10.193, 9.111, 23.928], [5.245, 2.851, 22.419], [6.738, 4.349, 21.985], [9.8, 2.898, 19.656], [1.44, 2.45, 24.419], [8.443, 2.451, 24.417], [3.19, 10.358, 25.514], [8.446, 3.817, 25.894], [6.676, 3.235, 20.344], [10.103, 7.423, 19.927], [3.19, 5.111, 25.519], [6.694, 1.333, 24.124], [4.577, 1.562, 20.113], [4.942, 6.259, 25.945], [8.444, 9.065, 25.885], [5.165, 7.019, 20.19], [3.19, 9.11, 23.927], [0.769, 0.375, 16.73], [8.242, 10.208, 10.393], [1.766, 1.826, 13.445], [5.634, 10.41, 18.299], [3.702, 3.804, 13.229], [9.599, 9.983, 18.942], [8.763, 9.101, 16.417], [0.833, 4.955, 21.344], [3.546, 0.358, 16.921], [2.436, 9.969, 14.571], [5.982, 10.131, 11.495], [10.326, 4.28, 10.128], [6.059, 1.88, 15.423], [4.45, 9.892, 9.58], [0.635, 7.538, 13.49], [3.376, 6.783, 12.711], [7.38, 0.03, 20.531], [9.657, 1.615, 14.332], [7.886, 4.353, 18.225], [1.325, 4.892, 18.685], [1.186, 2.375, 22.159], [1.692, 9.19, 18.972], [6.624, 6.966, 15.558], [0.205, 5.024, 14.172], [5.922, 2.744, 17.817]]}, "structure_after_r2SCAN": {"cell_angstrom": [10.5, 10.5, 31.0], "elements": "O Si Si Si O O O Si O O O O O O O Si O O Si Si O O Si O O Si O O Si O Si O Si O Si O O O Si O O O O O Si Si O O O Si O O O O Si O O Si O O O O O Si O Si O Si Si Si O O O O O Hf O Hf O O Hf Hf Hf Hf Hf O O O Hf O O O O Hf O Hf O O O O O O O O O O O O O Hf O Hf Hf O Hf Hf O O O O Hf Hf O O O Hf O O Hf O Hf Hf Hf O O O Hf O O O O Hf O O Ba O Ba O O Ba O O Ba O O Ba Ba O Ba O Ba Ba Ba O Ba O Ba O", "tags": "111010100110101011000100100011101000011111101111011010101000010100111010111121111111212121222221221212221222122122211111211122211122221122122121111111111111111111111111", "positions_angstrom": [[1.639, 4.993, 11.994], [7.244, 6.894, 12.41], [6.944, 5.321, 14.869], [6.634, 8.382, 7.313], [2.966, 2.559, 11.08], [3.826, 2.789, 8.628], [8.581, 7.794, 12.216], [9.465, 2.589, 8.081], [0.504, 2.255, 7.617], [9.144, 2.16, 9.632], [1.78, 5.872, 9.329], [0.215, 10.23, 7.574], [9.593, 9.526, 13.952], [9.564, 5.928, 5.893], [4.292, 1.214, 12.928], [0.152, 10.073, 5.939], [9.594, 2.962, 12.329], [7.728, 4.009, 10.761], [8.408, 1.641, 5.644], [4.251, 2.934, 7.088], [5.741, 6.997, 7.315], [6.5, 9.412, 15.419], [5.97, 5.375, 7.236], [7.142, 5.053, 6.172], [6.6, 6.357, 10.978], [5.689, 0.572, 5.906], [8.088, 7.968, 6.77], [10.138, 7.206, 8.204], [1.384, 9.672, 10.707], [1.561, 8.58, 9.442], [6.476, 4.869, 10.294], [8.391, 1.663, 7.279], [4.276, 2.867, 10.203], [6.766, 9.087, 8.755], [2.854, 0.858, 5.952], [1.548, 0.157, 5.279], [4.211, 0.313, 5.236], [1.254, 0.571, 9.791], [0.775, 7.179, 9.322], [8.084, 4.451, 15.554], [4.997, 4.269, 10.646], [3.287, 3.289, 17.951], [3.654, 2.734, 15.454], [4.683, 4.481, 6.789], [0.902, 5.29, 10.659], [5.834, 8.086, 14.814], [6.109, 7.744, 13.178], [-0.002, 9.384, 11.51], [3.076, 2.492, 6.026], [5.617, 0.873, 11.997], [4.248, 7.992, 14.875], [6.43, 4.784, 8.671], [0.057, 6.74, 10.712], [9.149, 4.119, 7.684], [9.201, 3.323, 10.864], [2.651, 0.53, 7.562], [7.526, 5.586, 13.326], [9.586, 7.378, 6.67], [9.504, 0.503, 5.245], [8.792, 3.213, 5.245], [6.974, 1.133, 5.055], [5.329, 1.659, 10.494], [6.045, 9.573, 6.4], [3.068, 2.354, 12.724], [5.433, 1.809, 6.942], [8.686, 4.574, 6.19], [2.671, 9.5, 11.594], [10.005, 8.438, 12.853], [3.852, 4.167, 14.775], [1.196, 0.878, 8.196], [6.987, 1.319, 12.658], [10.424, 8.464, 5.773], [8.808, 4.853, 21.418], [2.752, 5.295, 15.017], [3.205, 3.585, 20.559], [8.554, 8.647, 20.154], [10.296, 1.11, 23.928], [3.054, 5.302, 21.669], [5.24, 5.162, 21.357], [3.218, 6.22, 19.938], [10.177, 1.164, 17.977], [10.112, 3.128, 21.444], [2.711, 1.574, 20.596], [6.449, 1.169, 21.368], [6.796, 4.89, 25.316], [1.672, 7.055, 22.097], [5.047, 8.842, 25.681], [5.104, -0.053, 22.127], [5.048, 7.474, 24.21], [7.079, 7.704, 19.302], [3.292, 3.639, 23.73], [6.796, 6.357, 23.922], [10.299, 3.639, 23.733], [10.296, 4.888, 25.319], [3.294, 1.11, 23.925], [4.954, 3.363, 19.06], [5.043, 3.592, 25.681], [1.549, 8.838, 25.682], [8.731, 7.685, 21.937], [10.295, 6.358, 23.926], [4.841, 7.416, 22.021], [1.548, 3.591, 25.693], [1.545, 0.781, 25.743], [8.546, 0.784, 25.742], [2.292, 10.134, 20.988], [8.542, 6.036, 25.74], [6.803, 3.637, 23.733], [5.047, 0.782, 25.735], [5.675, 5.256, 18.752], [5.046, 2.223, 24.209], [6.803, 8.886, 23.727], [2.488, 1.797, 16.909], [1.545, 7.473, 24.208], [1.545, 6.035, 25.74], [8.547, 7.475, 24.208], [10.297, 6.427, 21.548], [4.344, 8.626, 19.698], [1.781, 1.247, 18.871], [8.6, 1.04, 16.796], [8.332, 2.26, 22.093], [10.296, 10.135, 25.313], [3.842, 9.132, 21.691], [0.594, 2.767, 16.765], [5.458, 4.63, 14.848], [3.298, 6.359, 23.926], [6.798, 10.138, 25.312], [10.298, 8.887, 23.726], [5.353, 2.631, 22.211], [6.852, 4.13, 21.795], [9.955, 2.674, 19.497], [1.545, 2.226, 24.217], [8.548, 2.227, 24.215], [3.295, 10.134, 25.312], [8.551, 3.593, 25.692], [6.794, 2.998, 20.164], [10.21, 7.185, 19.73], [3.295, 4.887, 25.317], [6.8, 1.109, 23.922], [4.686, 1.361, 19.913], [5.048, 6.035, 25.743], [8.549, 8.841, 25.683], [5.259, 6.803, 19.991], [3.295, 8.886, 23.725], [0.878, 0.159, 16.572], [8.108, 10.24, 10.59], [1.767, 1.835, 13.463], [5.725, 10.207, 18.173], [3.754, 3.776, 13.167], [9.732, 9.781, 18.795], [8.848, 8.918, 16.35], [0.958, 4.738, 21.203], [3.71, 0.265, 16.636], [2.499, 9.846, 14.511], [5.695, 9.865, 11.462], [10.351, 4.209, 10.122], [6.084, 1.656, 15.304], [4.36, 9.618, 9.486], [0.597, 7.434, 13.444], [3.399, 6.696, 12.773], [7.48, -0.195, 20.338], [9.789, 1.514, 14.418], [8.015, 4.098, 18.118], [1.438, 4.71, 18.588], [1.299, 2.136, 21.976], [1.798, 8.917, 18.83], [6.743, 6.835, 15.504], [0.282, 4.839, 14.135], [6.015, 2.571, 17.626]]}, "run_times": ["melt and quench of 2 cells with the learned potential PET-MAD, 64 runs (168 atoms): 2,013 to 5,289 s each on 4 vCPUs (AMD EPYC, Intel Xeon).", "r²SCAN relaxation, 127 runs (168 atoms): 137 to 1,746 s each on 16 vCPUs (AMD EPYC, Intel Xeon).", "HSE06 single point, 4 runs (168 atoms): 495 to 1,125 s each on 16 vCPUs (AMD EPYC, Intel Xeon).", "r²SCAN relaxation (168 atoms): 643 s on 16 vCPUs (AMD EPYC)."]}